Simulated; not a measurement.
{"defect": "C in place of Si", "place": "5.1 Å into the amorphous SiO₂ from interface 1, the Si face, (0001), of 4H-SiC under SiO₂", "stack": "SiO₂ on the polar faces of 4H-SiC (model 3)", "series": ["C on the Si site of amorphous SiO₂ in a stack of SiO₂ on the polar faces of 4H-SiC (model 3), by its depth at interface 1, the Si face, (0001), of 4H-SiC under SiO₂"], "model": "The clean cell has 280 atoms and is 11.1 × 11.1 Å in the plane. It repeats 15 Å of 4H-SiC and 12 Å of amorphous SiO₂, with no vacuum. In the plane the 4H-SiC has r²SCAN's lattice constant (a = 3.078 Å). The film is one small, fully bonded network of about 2.2 g/cm³, which stands in for the glass. Interface 1 has 11 Si–O bonds to the film, with one C adatom on a hollow between three Si (the H3 site). Interface 2 has six C–Si and three C–O bonds to the film. The cell is one of 48 networks that were annealed by switching bonds under a model of springs, with eight H atoms on chosen sorts of site. The learned potential PET-MAD relaxed the lowest, and r²SCAN chose among eight for a low energy, a clean gap, a small field in the channel and a usual density. The cell was aged until 47 anneals and pushes with PET-MAD proposed nothing that r²SCAN put 0.01 eV lower. r²SCAN then relaxed its atoms and its period. A real interface has many local structures, and this is only one.", "method": "Plane-wave PAW DFT in our DFT code, with waves that fade out about a cutoff of 510 eV and end at 561, the one k-point (¼, ¼, ¼) and 0.01 eV of Gaussian smearing. The meta-GGA r²SCAN and the screened hybrid HSE06 each relaxed all the atoms, at a fixed lattice. The learned potential PET-MAD, which knows no charge, relaxed 48 starts near this site and proposed 18 forms. Rough neutral single points, and then the relaxed states' orbitals, suggested which charges could be stable with the Fermi level between about -1.6 and 4.7 eV on HSE06's scale below. No charge past ±4 was tried, nor past ±2 in a cell that differs from the clean one only by an O atom or an added H. r²SCAN relaxed the likeliest forms, and some that were built by rule, with the charge +4, +3, +2, +1, 0, −1 or −2. In each charge that it held, it also relaxed any new form among the lowest two that another learned potential found from those forms and 32 or more distortions. That search had two rounds, whose starts and forms are counted together, repeats included. The second had more and other distortions, and handed up to twice as many forms to r²SCAN. HSE06 relaxed the lowest of them and further starts, with the charge 0, −1 or −2. Each charge's lowest state was then solved again, in every functional, with a free spin and a search for lower electronic states. A charge counts only if it stays at the defect. Its periodic images are removed by this study's own solution of Komsa and Pasquarello's model, with a Gaussian charge and a fitted dipole between layers of calculated permittivity, lined up at the far atoms. As a check, HSE06 relaxed each state again in a cell of twice the area, without that search. A layer's band edges are calculated apart, in the same functional on a k-mesh, and lined up by the potential at its inner atoms. They are the bulk material's, and lack a thin layer's confinement, though a monolayer's are those of the lone sheet. A crystal's have r²SCAN's shift from spin–orbit coupling, which nothing else has, and a glass's lie in the tails of its bands. No energy has vibrations or temperature.", "known_errors": "Against 10 measured levels of dangling bonds at Si and SiC under SiO₂, HSE06 was 0.58 eV off on average (28% of the gap). That failed our check, as it did no better between like cases than predicting no change. On Si its +1/0 levels were on average 0.31 eV too low (28%), and its 0/−1 levels 0.13 eV too high (12%). On SiC those of a C adatom over a second-layer C, which may not be the measured centre, were 2.01 eV too high (62%). On the hollow site, which was tried afterwards, its +1/0 level was 0.43 eV too low (13%), and its 0/−1 level 0.92 eV too high (28%). Against 46 measured levels of main-group defects in bulk crystals, placed in the middle of such stacks' channels, HSE06 gave a value for 43, and was 0.13 eV off on average (7% of the gap). That missed our marks, but beat predicting no change between like cases. Against 24 measured levels of transition metals placed likewise, HSE06 was 0.18 eV off on average (13% of the gap). That passed our check. Against 9 measured levels in insulators, which are less surely assigned, HSE06 gave a value for 7, and was 0.54 eV off on average (8% of the insulator's calculated gap), mostly too low. That missed our marks, but beat predicting no change between like cases. Against 36 measured valence offsets at insulators, HSE06 was 0.73 eV off on average (36% of their size), mostly too low. That missed our marks, but beat predicting no change between like cases. HSE06's isotropic hyperfine couplings were a median of 22% from 9 measured ones. That missed our marks, but beat predicting no change between like cases. This stack's HSE06 barrier for holes from 4H-SiC into amorphous SiO₂, at its (0001) face, is 0.30 eV (11%) under the median of 4 laboratories' measurements, which span 1.1 eV. This stack's HSE06 barrier for electrons from the valence edge of 4H-SiC into amorphous SiO₂, at its (0001) face, is 1.05 eV (18%) under one laboratory's measurement. A 4×4 k-mesh moved r²SCAN's formation energies of seven defects by up to 0.03 eV (about 1%) in a stack on Si that is 12 Å wide, and a Si vacancy's by 0.18 eV (about 5%) in one of 11 Å. The search for forms had one round unless the method says two, and it can miss a lower one, above all in a glass. After one round, a harder search put some charge over 0.1 eV lower in r²SCAN in 18 of 70 random defects, by 0.55 eV on average (19% of those formation energies) and up to 1.3. After two, a third round did so in 8 of 50 others, by 0.47 eV on average (23% of those formation energies) and up to 1.0. A state with fewer than two unpaired electrons had our DFT code's light search for lower electronic states, and its standard one lowered none of 180 such states. In 139 defects, VASP's r²SCAN levels on the same structures differed by 0.02 eV on average (0.8% of the first layer's HSE06 gap).", "notes": ["In HSE06 these atoms have left their sites in the clean stack, by up to 2.1 Å: in charge −2, C281 and O270. The energies and levels of such a charge include that rearrangement.", "The defect may have further levels in its own layer's wider gap, since a charge whose orbital lies in the bands of 4H-SiC can't be kept on it here.", "In charge −2 it lies 4.9 Å into the amorphous SiO₂ from interface 2, the C face, (000-1), of 4H-SiC under SiO₂.", "At a level outside the gap of 4H-SiC, one of the two charges would in time give its carrier to those bands. It stays at the defect here, since this thin cell's gap is wider or its own atoms hold it."], "conventions": "Edges, levels and orbitals count from each functional's own valence edge of 4H-SiC, where that layer comes nearest to the defect. A formation energy has the Fermi level there, and exchanges atoms with graphite and Si. A solid element has its r²SCAN structure, a dense k-mesh, and no spin unless it's Cr, Mn, Fe, Co or Ni. Atoms keep their numbers in the clean stack. The near atoms' places count from the defect's centre, with z across the layers. Each is at its periodic image nearest that, so a bond may cross the cell's edge. An IAO charge is an atom's charge in our DFT code's intrinsic atomic orbitals. A distortion includes any shift of whole layers against each other, which so small a cell can exaggerate.", "the_site_in_the_clean_stack_in_HSE06": {"atoms": [{"atom": "Si218", "bonds_angstrom": ["O 1.629", "O 1.630", "O 1.630", "O 1.633"], "bond_angles_degrees": [101.3, 104.7, 106.5, 107.0, 118.3, 119.8], "iao_charge": 1.84}]}, "band_edges_eV": {"HSE06": {"4H-SiC": {"valence": 0.0, "conduction": 3.13}, "amorphous SiO₂": {"valence": -2.67, "conduction": 4.81}}, "HISS": {"4H-SiC": {"valence": 0.0, "conduction": 3.67}, "amorphous SiO₂": {"valence": -3.03, "conduction": 5.52}}, "TASK": {"4H-SiC": {"valence": 0.0, "conduction": 2.96}, "amorphous SiO₂": {"valence": -2.48, "conduction": 6.02}}, "r²SCAN": {"4H-SiC": {"valence": 0.0, "conduction": 2.6}, "amorphous SiO₂": {"valence": -2.23, "conduction": 4.14}}, "G₀W₀ from HSE06, in the bulk crystal, on HSE06's scale, with no like correction to the defect's levels": {"known_error": "G₀W₀'s edges aren't shown to be better than the hybrids'. It has no vertex terms or vibrations, its gap of Si is 1.41 eV, or 26% over the 1.12 measured at room temperature, and a start from r²SCAN made seven crystals' gaps 6 to 15% narrower.", "4H-SiC": {"valence": -0.68, "conduction": 3.01}}}, "lowest held charges as the Fermi level rises through the gap of 4H-SiC": {"HSE06": ["0"], "HISS": ["0", "−1"], "TASK": ["0"], "r²SCAN": ["0"]}, "charge_transition_levels": [{"charges": "0/−1", "eV": {"HSE06": 3.44, "HISS": 3.62, "TASK": 3.09, "r²SCAN": 2.9}, "against 4H-SiC": {"over the conduction edge": ["HSE06", "TASK", "r²SCAN"], "in the gap": ["HISS"]}, "in_HSE06": {"both_charges_can_be_the_lowest": true, "mass_weighted_distortion_angstrom_root_u": 12.4, "note": "The two charges differ in their bonds, so the distortion and any relaxation energy include that rebonding, which may have a barrier.", "from the edges of 4H-SiC, eV": {"over_valence": 3.44, "under_conduction": -0.3}, "from the edges of amorphous SiO₂, eV": {"over_valence": 6.11, "under_conduction": 1.37}, "at the fixed atoms of charge −1": {"vertical_level_eV": 0.45, "relaxation_energy_eV": 2.99}, "eV in a cell of twice the area": 3.43}}, {"charges": "−1/−2", "eV": {"HSE06": 3.84, "HISS": 4.52, "TASK": 2.87, "r²SCAN": 3.27}, "against 4H-SiC": {"over the conduction edge": ["HSE06", "HISS", "r²SCAN"], "in the gap": ["TASK"]}, "in_HSE06": {"both_charges_can_be_the_lowest": true, "mass_weighted_distortion_angstrom_root_u": 10.2, "note": "The two charges differ in their bonds, so the distortion and any relaxation energy include that rebonding, which may have a barrier.", "from the edges of 4H-SiC, eV": {"over_valence": 3.84, "under_conduction": -0.7}, "from the edges of amorphous SiO₂, eV": {"over_valence": 6.5, "under_conduction": 0.97}, "at the fixed atoms of charge −2": {"vertical_level_eV": 0.88, "relaxation_energy_eV": 2.96}, "eV in a cell of twice the area": 3.91}}], "U = E(q+1) + E(q−1) − 2E(q), in eV, by q": {"−1": {"HSE06": 0.4, "HISS": 0.9, "TASK": -0.22, "r²SCAN": 0.37}}, "charge_states": [{"charge": "0", "formation_energy_eV": {"HSE06": 7.37, "HISS": 7.87, "r²SCAN": 7.64}, "in_HSE06": {"net_spin_moment_mu_B": 0, "atoms": [{"atom": "C281", "bonds_angstrom": {"O259": 1.394, "O270": 1.398, "O219": 1.402, "O227": 1.407}, "bond_angles_degrees": [105.6, 107.2, 108.1, 110.3, 112.2, 113.6], "iao_charge": 0.81}], "new_bonds_angstrom": {"O219–C281": 1.4, "O227–C281": 1.41, "O259–C281": 1.39, "O270–C281": 1.4}, "largest_move_of_a_host_atom_angstrom": {"within 5 Å": 0.34, "beyond": 0.24}, "included_correction_for_periodic_images_eV": 0.0, "near_atoms_angstrom": {"C281": [0.0, 0.0, 0.0], "O259": [0.8, -0.32, -1.1], "O270": [0.39, -0.63, 1.18], "O219": [0.15, 1.38, 0.18], "O227": [-1.34, -0.37, -0.24], "Si214": [1.52, 2.23, -0.3], "Si217": [0.81, -1.34, -2.4], "Si209": [-2.3, -1.74, -0.21], "Si212": [1.45, -0.9, 2.41], "O231": [-0.37, -2.32, -2.13], "O232": [2.86, 1.41, 0.11], "O243": [1.54, 2.31, -1.91], "O262": [-1.6, -2.89, 0.7], "O240": [2.82, -0.09, 2.2], "O269": [2.17, -2.16, -2.19], "O242": [1.72, -2.5, 2.3], "O246": [-3.75, -1.3, 0.36]}}, "change of HSE06's formation energy in a cell of twice the area, eV": 0.02, "higher_forms_without_the_electronic_search": {"HSE06": [{"eV_higher": 0.27, "net_spin_moment_mu_B": 0, "new_bonds_angstrom": {"Si214–O259": 1.7, "O219–C281": 1.19, "O227–C281": 1.33, "O270–C281": 1.34}, "broken_bonds_angstrom": {"Si214–O219": 3.3}}], "r²SCAN": [{"eV_higher": 0.13, "net_spin_moment_mu_B": 0, "new_bonds_angstrom": {"Si214–O259": 1.7, "O219–C281": 1.2, "O227–C281": 1.34, "O270–C281": 1.35}, "broken_bonds_angstrom": {"Si214–O219": 3.32}}, {"eV_higher": 0.48, "net_spin_moment_mu_B": 0, "new_bonds_angstrom": {"Si217–O227": 1.69, "O219–C281": 1.33, "O259–C281": 1.2, "O270–C281": 1.34}, "broken_bonds_angstrom": {"Si217–O259": 2.86}}, {"eV_higher": 0.61, "net_spin_moment_mu_B": 0, "new_bonds_angstrom": {"Si214–O259": 1.59, "O219–C281": 1.29, "O227–C281": 1.29, "O270–C281": 1.29}, "broken_bonds_angstrom": {"Si214–O238": 3.03}}]}}, {"charge": "−1", "formation_energy_eV": {"HSE06": 10.81, "HISS": 11.49, "r²SCAN": 10.55}, "in_HSE06": {"net_spin_moment_mu_B": 1, "atoms": [{"atom": "C281", "bonds_angstrom": {"O227": 1.362, "O219": 1.363, "O270": 1.376}, "bond_angles_degrees": [111.9, 112.6, 114.0], "iao_charge": 0.48}, {"atom": "Si214", "bonds_angstrom": {"O243": 1.594, "O259": 1.6, "O232": 1.606, "O219": 1.644}, "bond_angles_degrees": [101.7, 104.1, 108.0, 108.9, 114.7, 117.9], "iao_charge": 1.86, "iao_charge_in_the_clean_stack": 1.84}, {"atom": "O238", "bonds_angstrom": {"Si216": 1.53}, "iao_charge": -1.04, "iao_charge_in_the_clean_stack": -0.91}], "new_bonds_angstrom": {"Si214–O259": 1.6, "O219–C281": 1.36, "O227–C281": 1.36, "O270–C281": 1.38}, "broken_bonds_angstrom": {"Si214–O238": 3.26}, "largest_move_of_a_host_atom_angstrom": {"within 5 Å": 1.35, "beyond": 0.43}, "hirshfeld_spins": {"C281": 0.56, "O270": 0.12, "O219": 0.12, "O227": 0.11}, "hyperfine_couplings_MHz": [{"atom": "C281", "isotope": "C-13", "isotropic": 407.5, "principal_values": [336.3, 336.5, 549.7]}, {"atom": "O227", "isotope": "O-17", "isotropic": -16.3, "principal_values": [-51.8, 1.0, 1.9]}, {"atom": "O270", "isotope": "O-17", "isotropic": -12.9, "principal_values": [-51.6, 6.1, 6.9]}, {"atom": "O219", "isotope": "O-17", "isotropic": -3.1, "principal_values": [-42.4, 16.4, 16.6]}], "localised_orbitals": [{"eV": 1.5, "spin": "up", "filling": 1.0, "share_on_the_near_atoms": 0.99, "largest_shares": {"C281": 0.5, "O227": 0.14, "O270": 0.14, "O219": 0.14}}], "included_correction_for_periodic_images_eV": 0.23, "near_atoms_angstrom": {"C281": [-0.37, -0.18, 0.58], "O219": [0.05, 1.03, 0.11], "O227": [-1.58, -0.54, 0.08], "O270": [-0.28, -0.26, 1.95], "Si214": [1.39, 1.16, -0.84], "O259": [1.27, -0.08, -1.85], "O232": [2.78, 1.04, -0.07], "O231": [-0.44, -2.01, -2.16], "Si212": [1.09, -0.72, 2.74], "Si217": [0.94, -1.4, -2.63], "Si209": [-2.5, -1.89, -0.1], "O240": [2.42, 0.07, 2.29], "O243": [1.47, 2.39, -1.85], "O242": [1.31, -2.28, 2.47], "O262": [-1.82, -3.09, 0.77], "O269": [2.14, -2.42, -2.32], "O246": [-3.97, -1.42, 0.37], "O238": [1.32, 4.09, 0.58], "Si216": [2.26, 5.2, 1.05]}}, "change of HSE06's formation energy in a cell of twice the area, eV": 0.01, "higher_forms_without_the_electronic_search": {"r²SCAN": [{"eV_higher": 0.25, "net_spin_moment_mu_B": 1, "new_bonds_angstrom": {"Si214–O259": 1.6, "O219–C281": 1.35, "O227–C281": 1.38, "O270–C281": 1.37}, "broken_bonds_angstrom": {"Si214–O238": 3.15}}, {"eV_higher": 1.82, "net_spin_moment_mu_B": 1, "new_bonds_angstrom": {"Si212–C281": 1.93, "Si214–O259": 1.6, "O219–C281": 1.36, "O270–C281": 1.2}, "broken_bonds_angstrom": {"Si212–O270": 2.7, "Si214–O238": 3.48}}]}}, {"charge": "−2", "formation_energy_eV": {"HSE06": 14.65, "HISS": 16.01, "r²SCAN": 13.82}, "in_HSE06": {"net_spin_moment_mu_B": 0, "atoms": [{"atom": "C281", "bonds_angstrom": {"O270": 1.197, "O219": 1.343, "Si212": 1.932}, "bond_angles_degrees": [115.9, 121.1, 122.3], "iao_charge": 0.33}, {"atom": "Si212", "bonds_angstrom": {"O242": 1.609, "O240": 1.618, "O236": 1.666, "C281": 1.932}, "bond_angles_degrees": [105.9, 106.1, 108.6, 108.9, 109.5, 117.6], "iao_charge": 1.61, "iao_charge_in_the_clean_stack": 1.83}, {"atom": "O270", "bonds_angstrom": {"C281": 1.197}, "iao_charge": -0.42, "iao_charge_in_the_clean_stack": -0.92}, {"atom": "Si214", "bonds_angstrom": {"O259": 1.599, "O232": 1.615, "O243": 1.615, "O219": 1.628}, "bond_angles_degrees": [101.5, 106.9, 108.0, 108.4, 111.5, 120.4], "iao_charge": 1.86, "iao_charge_in_the_clean_stack": 1.84}, {"atom": "O238", "bonds_angstrom": {"Si216": 1.528}, "iao_charge": -1.04, "iao_charge_in_the_clean_stack": -0.91}], "new_bonds_angstrom": {"Si212–C281": 1.93, "Si214–O259": 1.6, "O219–C281": 1.34, "O270–C281": 1.2}, "broken_bonds_angstrom": {"Si212–O270": 2.68, "Si214–O238": 3.45}, "largest_move_of_a_host_atom_angstrom": {"within 5 Å": 2.15, "beyond": 0.61}, "included_correction_for_periodic_images_eV": 0.83, "near_atoms_angstrom": {"O219": [0.35, 1.21, 0.56], "C281": [0.0, 0.63, 1.71], "O259": [0.98, -0.18, -1.56], "Si214": [1.4, 1.09, -0.68], "O227": [-1.81, -0.68, -0.38], "O270": [-1.0, 0.94, 2.29], "Si212": [1.2, -0.54, 2.69], "Si217": [0.82, -1.38, -2.57], "O232": [2.88, 0.94, -0.08], "O243": [1.46, 2.25, -1.81], "O231": [-0.51, -2.18, -2.37], "Si209": [-2.59, -1.99, -0.29], "O242": [1.12, -2.11, 2.37], "O240": [2.69, 0.01, 2.37], "O262": [-1.86, -3.19, 0.63], "O269": [2.09, -2.35, -2.31], "O236": [0.91, -0.37, 4.32], "O238": [1.09, 4.24, 0.7], "O246": [-4.13, -1.85, 0.25], "Si216": [2.16, 5.28, 1.05]}}, "change of HSE06's formation energy in a cell of twice the area, eV": 0.08, "higher_forms_without_the_electronic_search": {"r²SCAN": [{"eV_higher": 0.46, "net_spin_moment_mu_B": 0, "new_bonds_angstrom": {"Si214–O259": 1.62, "O219–C281": 1.45, "O227–C281": 1.47, "O270–C281": 1.49}, "broken_bonds_angstrom": {"Si214–O238": 3.35}}]}}], "to_add_to_HSE06's_formation_energies_eV": {"with C from 4H-SiC that is in equilibrium with the element Si": 0.55, "with Si from amorphous SiO₂ that is in equilibrium with the element O": -8.58}, "charges_tried_and_not_held": {"r²SCAN": {"+4": "a hole lay in the stack's own filled states, wholly or in part", "+3": "a hole lay in the stack's own filled states, wholly or in part", "+2": "a hole lay in the stack's own filled states, wholly or in part", "+1": "a hole lay in the stack's own filled states, wholly or in part"}}, "agreement_of_the_functionals": {"formation_energies_of_one_sign": "3 of 3"}, "run_times": ["r²SCAN relaxation in our DFT code, 29 runs (280 atoms): 40 to 729 s each on 16 vCPUs (AMD EPYC, Intel Xeon, Intel Xeon 6975P-C).", "search of the defect's forms with the learned potential PET-MAD, 2 runs (280 atoms): 358 to 686 s each on 16 vCPUs (AMD EPYC).", "r²SCAN single point with a search for lower states in our DFT code, 4 runs (280 atoms): 90 to 270 s each on 16 vCPUs (AMD EPYC, Intel Xeon, Intel Xeon 6975P-C).", "r²SCAN rough single points on the proposed forms in our DFT code, 5 runs (280 atoms): 72 to 162 s each on 16 vCPUs (AMD EPYC, Intel Xeon).", "relaxations with a learned potential, and not DFT, 4 runs (280 atoms): 9 to 14 s each on one shared H100.", "HSE06 relaxation in our DFT code, 5 runs (280 atoms): 263 to 1,736 s each on 16 vCPUs (AMD EPYC, Intel Xeon).", "HSE06 single point with a search for lower states in our DFT code (280 atoms): 31 s on one H200.", "HSE06 single point with a search for lower states in our DFT code, 5 runs (280 atoms): 517 to 5,388 s each on 32 vCPUs (AMD EPYC, Intel Xeon).", "HISS single point with a search for lower states in our DFT code, 3 runs (280 atoms): 519 to 1,140 s each on 32 vCPUs (AMD EPYC, Intel Xeon).", "HISS single point with a search for lower states in our DFT code (280 atoms): 70 s on one H200.", "TASK single point with a search for lower states in our DFT code, 4 runs (280 atoms): 89 to 298 s each on 16 vCPUs (AMD EPYC, Intel Xeon, Intel Xeon 6975P-C).", "HSE06 relaxation in our DFT code (560 atoms): 70 s on one H200.", "HSE06 relaxation in our DFT code, 3 runs (560 atoms): 31 to 77 s each on one H100."]}